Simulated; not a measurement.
{"formula": "InSbSe3", "space_group": "Pnma", "property": "electric field gradients and quadrupole couplings", "method": {"name": "r²SCAN+rVV10", "program": "dft", "known_error": "In our tests on 74 crystals, 83 quadrupole couplings of various elements lay typically 10% from the measured ones, and within 25% four times in five, though small ones can be far off."}, "notes": ["The gradients are for atoms at rest. Vzz is the tensor's principal value of largest size. A coupling is the size of eQVzz/h, for the isotope's tabulated quadrupole moment Q (Stone, IAEA, INDC(NDS)-0833, 2021). A site's number counts its element's sites in the structure's order.", "Spin–orbit coupling is left out, which can move the gradients at and beside In and Sb. In our tests it moved some heavy elements' by next to nothing, and Bi's in Bi₂Se₃ by over half.", "The remaining notes are on the crystal's structure and ground state.", "The gap in r²SCAN+rVV10 is typically 20 to 30% too narrow, by our tests."], "caution": "Some of these results are doubtful; see the notes after them.", "values": {"sites": {"In": {"Vzz_1e21_V_per_m2": -4.44, "asymmetry": 0.94, "isotope": "115In", "quadrupole_coupling_size_MHz": 82.9, "highest_NQR_line_MHz": 12.8}, "Sb": {"Vzz_1e21_V_per_m2": -18.1, "asymmetry": 0.15, "Vzz_axis": "at 35° to its shortest bond (to Se)", "isotope": "121Sb", "quadrupole_coupling_size_MHz": 238, "highest_NQR_line_MHz": 71.2}, "Se1": {"Vzz_1e21_V_per_m2": 5.47, "asymmetry": 0.57}, "Se2": {"Vzz_1e21_V_per_m2": 18.1, "asymmetry": 0.24}, "Se3": {"Vzz_1e21_V_per_m2": -19.2, "asymmetry": 0.37}}}, "structure": {"cell": {"a": 9.744, "b": 4, "c": 13.904}, "sites": [["In", "4c", 0.1481, 0.25, 0.0454], ["Sb", "4c", 0.0288, 0.25, 0.6429], ["Se", "4c", 0.0048, 0.25, 0.8811], ["Se", "4c", 0.161, 0.25, 0.4771], ["Se", "4c", 0.3065, 0.25, 0.2069]], "relaxed_in": "r²SCAN+rVV10", "starting_structure": "a calculated one from the Materials Project"}, "ground_state": {"method": "r²SCAN+rVV10", "program": "dft", "energy_above_hull_meV_per_atom": 0, "magnetic_order": "none"}, "notes_on_the_results": {"notes": ["By Löwdin's projections, Sb's p orbital along the axis of Vzz holds 0.93 electrons, and the two across it 0.78 each on average. These counts move charge from anions to cations, so they compare only between sites with like neighbours, and to about 0.03 electron. In our tests an imbalance of under 0.2 electron followed the gradient poorly.", "Where the asymmetry is near 1, Vzz's sign and axis say little."]}, "run_times": {"this_property": ["r²SCAN+rVV10 single point with electric field gradients (20 atoms, 72 k-points): 13 s on 16 vCPUs (AMD EPYC).", "r²SCAN+rVV10 single point (20 atoms, 72 k-points): 23 s on 16 vCPUs (AMD EPYC).", "Together these used 9.6 vCPU-minutes."]}}